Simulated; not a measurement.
{"material": "amorphous SiO₂/largely crystalline HfO₂ with an oxide layer of 75% Ti and 25% Li", "family": "dipole layers between amorphous silica and largely crystalline hafnia", "design": {"dopant": "Li", "codopant": "Ti", "share": 75}, "added_cations_1e14_per_cm2": {"Li": 1.81, "Ti": 5.44}, "method": "Learned potentials made this structure. NEP89 quenched the two films, and PET-MAD relaxed them, and then, with every mass set to 25 u, melted the middle of the stack at 5000 K, held it at 3200 K for 4.5 ps, cooled it to 1400 K in 9 ps and then to 100 K, and relaxed it. r²SCAN at 500 eV (PAW, Γ point, dipole correction) then relaxed it for up to 12 steps, towards 0.12 eV/Å. Atoms tagged 0 stayed where the potentials put them, and those tagged 2 moved as one body. The undoped stacks' and crystalline oxides' values were calculated beforehand in the DFT code, with the same PAW files. A threshold shift is the vacuum step of a blank, which is the same stack with a layer of HfO₂, less this stack's.", "check_against_measurements": "This method missed its check: for six elements, differences between mean shifts were 0.32 V off, where 0.25 was allowed and predicting no change gives 0.44. That supports a large change's direction, and not its size. The other quantities are unchecked. No measured shift was compared for Li. Measured with Ti alone, in other stacks: about +0.25 V for 1 nm of its oxide (Maeng et al., Applied Physics Letters 96, 082905, 2010).", "limits": "There is no silicon channel, gate metal or fixed charge, and the layer was put at the interface by hand. The potentials have no explicit long-range electrostatics. PET-MAD's energies favour large dipoles more than r²SCAN's do, so it probably exaggerates differences between layers. The slab's free faces can set its gap. The melt's height is fixed by an assumed volume for each oxide, which the added thickness mostly repeats.", "note": "This is one small glass. Its step scatters from glass to glass by 0.6 to 1.2 V, depending on the layer, so only the mean of many is a prediction. A state's shares are as the DFT code divides it among the atoms, and another division would give other shares.", "zero_of_the_shifts": "The blank only adds HfO₂ to HfO₂, which should shift nothing, yet its vacuum step lies 0.26 ± 0.05 V from that of the stack with no layer, for an unknown cause. So the zero of these shifts is unsure by about that much, and those from the blank were mostly more negative than the measured ones.", "threshold_shift_of_all_cells_V": {"mean": -0.454, "standard_error": 0.077, "cells": 128, "mean_from_the_stack_with_no_layer": -0.189}, "r2SCAN": {"vacuum_step_hafnia_less_silica_eV": -1.365, "slab_gap_eV": 3.07, "highest_filled_state_shares": {"O": 0.94, "Si": 0.0, "Hf": 0.05, "Li": 0.0, "Ti": 0.01}, "lowest_empty_state_shares": {"O": 0.21, "Si": 0.0, "Hf": 0.04, "Li": 0.0, "Ti": 0.75}, "threshold_shift_V": -0.135, "largest_force_left_eV_per_angstrom": 0.047, "dopants": {"Li": {"effective_coordination_number": 2.88, "oxygen_bond_angstrom": 1.953, "share_of_its_oxygens_on_Si": 0.67, "share_of_its_oxygens_on_Hf": 0.33}, "Ti": {"effective_coordination_number": 4.28, "oxygen_bond_angstrom": 1.866, "share_of_its_oxygens_on_Si": 0.36, "share_of_its_oxygens_on_Hf": 0.68}}, "Si_O_Si_bridges": 41, "oxygens_on_one_Si": 14, "O_O_bonds": 0}, "structure_from_the_learned_potentials": {"cell_angstrom": [10.5, 10.5, 29.0], "elements": "O Si O O O O Si O O O Si O O O Si O O Si O Si O Si O O O Si O Si Si O Si Si O O O O Si O O O O O Si O O O O O Si Si Si Si O O O O O O O O Si O O Si Si Si O O Si O Si O O Hf O Hf Hf Hf Hf O Hf O Hf Hf O O Hf O Hf O Hf O Hf O O Hf O O O Hf O Hf O O O O O O O O O O Hf O O O O O O O O O O O Hf Hf Hf O Hf O O Hf O O O O Hf O Hf O Hf O O O O O O Li Ti O Ti Li Ti O Ti O O O O O O Ti O O Ti", "tags": "010100001001101001000101011101000010001111011110110101011011111010010011112211221221121212112222111112212221122121222111122212211112121112222121111111111111111111111", "positions_angstrom": [[2.121, 7.28, 5.466], [6.471, 8.362, 10.153], [10.264, 1.556, 8.201], [4.338, 0.409, 14.885], [2.691, 8.242, 7.956], [8.355, 8.876, 7.021], [4.831, 10.38, 6.35], [0.05, 10.174, 6.24], [5.135, 2.162, 16.334], [6.27, 8.581, 8.588], [0.687, 0.964, 6.977], [2.43, 8.584, 12.264], [1.213, 2.498, 10.334], [10.127, 7.461, 5.837], [1.148, 7.95, 11.59], [0.096, 8.623, 8.253], [5.405, 4.219, 6.616], [5.94, 5.339, 10.322], [1.073, 3.748, 7.806], [0.381, 2.865, 8.96], [3.674, 9.359, 5.771], [8.543, 3.901, 10.882], [3.021, 3.514, 5.943], [7.994, 8.893, 10.379], [0.8, 4.905, 5.482], [4.201, 2.087, 14.973], [9.615, 4.963, 17.874], [9.31, 0.138, 16.418], [0.868, 6.426, 6.05], [4.829, 3.062, 13.797], [1.425, 3.586, 6.231], [3.498, 0.993, 8.572], [4.831, 1.484, 5.876], [4.603, 10.494, 7.942], [6.163, 1.149, 11.3], [6.742, 6.724, 6.859], [9.913, 8.779, 6.791], [4.023, 2.496, 8.174], [3.659, 0.772, 10.14], [3.021, 3.177, 11.945], [8.612, 7.785, 12.637], [7.191, 4.346, 10.126], [6.857, 8.356, 7.103], [5.059, 4.697, 11.527], [0.499, 6.75, 12.461], [9.61, 3.644, 9.683], [6.374, 6.854, 10.725], [1.055, 6.288, 7.668], [4.112, 4.079, 12.707], [9.458, 6.365, 12.761], [1.317, 7.613, 8.558], [8.864, 9.1, 11.702], [0.813, 2.128, 5.828], [10.494, 9.151, 11.527], [2.126, 0.716, 7.72], [3.992, 0.234, 12.526], [1.113, 1.459, 12.972], [6.137, 9.443, 6.107], [6.87, 1.237, 13.893], [1.436, 7.35, 10.123], [4.808, 0.243, 11.17], [8.246, 2.616, 11.866], [0.743, 4.58, 15.888], [5.452, 5.758, 7.229], [7.401, 1.296, 12.365], [3.242, 7.932, 6.438], [4.287, 6.706, 6.622], [5.336, 9.24, 10.875], [4.372, 2.923, 6.631], [5.309, 5.519, 8.836], [1.466, 2.712, 11.963], [8.936, 5.188, 11.811], [2.621, 1.603, 17.957], [4.467, 5.615, 18.149], [2.65, 3.472, 21.513], [4.4, 4.886, 21.999], [8.355, 7.736, 15.68], [0.865, 0.725, 18.236], [4.399, 10.134, 22.012], [6.154, 5.998, 21.718], [7.543, 6.049, 18.351], [9.648, 3.469, 21.517], [0.899, 4.884, 21.999], [1.125, 5.929, 17.851], [1.006, 4.823, 19.749], [2.649, 0.746, 21.716], [9.673, 3.634, 19.442], [4.398, 8.76, 23.484], [2.447, 8.617, 19.376], [7.896, 3.511, 23.471], [6.35, 9.177, 18.852], [7.711, 8.22, 17.501], [9.65, 2.218, 23.101], [2.649, 8.72, 21.529], [4.396, 3.514, 23.47], [0.901, 10.132, 22.012], [0.032, 1.257, 16.294], [8.372, 2.321, 18.885], [9.689, 9.386, 15.411], [0.749, 2.822, 14.693], [4.252, 9.683, 19.443], [7.902, 4.884, 22.002], [0.899, 6.318, 23.53], [6.184, 4.401, 18.131], [4.4, 1.075, 23.529], [6.147, 3.474, 21.515], [6.147, 8.722, 21.529], [0.729, 2.302, 19.436], [4.486, 2.357, 19.369], [0.9, 1.074, 23.53], [0.902, 3.513, 23.469], [10.267, 7.195, 16.573], [2.65, 7.465, 23.108], [4.155, 4.768, 19.945], [7.905, 6.318, 23.532], [9.649, 0.741, 21.721], [6.152, 0.747, 21.718], [0.928, 10.002, 19.897], [7.781, 5.872, 16.337], [1.684, 9.512, 14.628], [5.807, 7.075, 18.776], [9.651, 5.996, 21.714], [9.648, 8.718, 21.527], [4.4, 6.32, 23.528], [6.509, 2.879, 19.443], [7.898, 10.132, 22.014], [6.15, 2.222, 23.099], [9.222, 6.123, 14.342], [2.664, 3.3, 19.368], [7.984, 9.737, 19.92], [0.615, 7.564, 19.098], [2.65, 2.223, 23.098], [1.913, 9.474, 17.488], [2.648, 5.999, 21.714], [3.504, 5.323, 13.552], [4.263, 8.141, 14.29], [4.532, 0.92, 17.872], [7.9, 1.073, 23.534], [9.651, 7.465, 23.108], [0.9, 8.76, 23.484], [6.152, 7.467, 23.11], [2.648, 2.488, 15.138], [7.895, 8.758, 23.485], [6.283, 0.849, 18.839], [4.721, 5.939, 16.139], [0.699, 3.811, 12.926], [7.821, 0.674, 16.214], [0.493, 10.282, 13.201], [6.268, 10.418, 15.326], [9.146, 3.327, 15.107], [1.082, 8.554, 16.061], [7.468, 2.425, 15.298], [9.443, 4.902, 15.84], [8.475, 0.033, 12.325], [9.505, 8.611, 19.538], [9.69, 10.032, 17.903], [2.698, 4.514, 17.763], [8.58, 7.157, 19.661], [6.948, 8.902, 14.793], [2.953, 6.948, 18.504], [2.149, 7.056, 15.957], [3.649, 6.534, 14.913], [7.889, 4.634, 19.939], [5.529, 9.794, 17.008], [3.295, 9.508, 13.66]]}, "structure_after_r2SCAN": {"cell_angstrom": [10.5, 10.5, 29.0], "elements": "O Si O O O O Si O O O Si O O O Si O O Si O Si O Si O O O Si O Si Si O Si Si O O O O Si O O O O O Si O O O O O Si Si Si Si O O O O O O O O Si O O Si Si Si O O Si O Si O O Hf O Hf Hf Hf Hf O Hf O Hf Hf O O Hf O Hf O Hf O Hf O O Hf O O O Hf O Hf O O O O O O O O O O Hf O O O O O O O O O O O Hf Hf Hf O Hf O O Hf O O O O Hf O Hf O Hf O O O O O O Li Ti O Ti Li Ti O Ti O O O O O O Ti O O Ti", "tags": "010100001001101001000101011101000010001111011110110101011011111010010011112211221221121212112222111112212221122121222111122212211112121112222121111111111111111111111", "positions_angstrom": [[2.121, 7.28, 5.466], [6.558, 8.434, 10.142], [10.264, 1.556, 8.201], [4.471, 0.536, 14.865], [2.691, 8.242, 7.956], [8.355, 8.876, 7.021], [4.831, 10.38, 6.35], [0.05, 10.174, 6.24], [5.367, 2.338, 16.183], [6.27, 8.581, 8.588], [0.687, 0.964, 6.977], [2.581, 8.802, 12.105], [1.261, 2.479, 10.284], [10.127, 7.461, 5.837], [1.277, 8.117, 11.531], [0.096, 8.623, 8.253], [5.405, 4.219, 6.616], [6.009, 5.424, 10.289], [1.073, 3.748, 7.806], [0.381, 2.865, 8.96], [3.674, 9.359, 5.771], [8.64, 4.06, 10.847], [3.021, 3.514, 5.943], [8.095, 8.953, 10.29], [0.8, 4.905, 5.482], [4.356, 2.216, 14.879], [9.883, 5.231, 17.724], [9.538, 0.335, 16.227], [0.868, 6.426, 6.05], [4.951, 3.172, 13.681], [1.425, 3.586, 6.231], [3.498, 0.993, 8.572], [4.831, 1.484, 5.876], [4.603, 10.494, 7.942], [6.291, 1.3, 11.144], [6.742, 6.724, 6.859], [9.913, 8.779, 6.791], [4.023, 2.496, 8.174], [3.706, 0.786, 10.134], [3.11, 3.266, 11.836], [8.754, 7.958, 12.566], [7.298, 4.491, 10.079], [6.857, 8.356, 7.103], [5.156, 4.782, 11.489], [0.659, 6.97, 12.494], [9.672, 3.71, 9.659], [6.43, 6.934, 10.711], [1.055, 6.288, 7.668], [4.182, 4.167, 12.627], [9.61, 6.54, 12.668], [1.317, 7.613, 8.558], [8.983, 9.25, 11.587], [0.813, 2.128, 5.828], [10.612, 9.299, 11.414], [2.126, 0.716, 7.72], [4.212, 0.447, 12.507], [1.244, 1.562, 12.929], [6.137, 9.443, 6.107], [6.97, 1.378, 13.76], [1.479, 7.37, 10.118], [4.946, 0.37, 11.106], [8.329, 2.805, 11.85], [0.934, 4.782, 15.713], [5.452, 5.758, 7.229], [7.503, 1.448, 12.24], [3.242, 7.932, 6.438], [4.287, 6.706, 6.622], [5.485, 9.357, 10.899], [4.372, 2.923, 6.631], [5.309, 5.519, 8.836], [1.562, 2.781, 11.881], [9.106, 5.382, 11.689], [2.889, 1.849, 17.802], [4.728, 5.878, 17.947], [2.95, 3.75, 21.313], [4.7, 5.164, 21.799], [8.582, 7.944, 15.502], [1.139, 0.973, 18.039], [4.7, 10.411, 21.813], [6.454, 6.276, 21.519], [7.798, 6.295, 18.216], [9.949, 3.746, 21.317], [1.2, 5.161, 21.799], [1.386, 6.162, 17.676], [1.286, 5.078, 19.567], [2.95, 1.024, 21.517], [9.945, 3.874, 19.256], [4.699, 9.037, 23.284], [2.73, 8.873, 19.192], [8.196, 3.788, 23.272], [6.652, 9.418, 18.698], [8.007, 8.465, 17.347], [9.951, 2.495, 22.901], [2.949, 8.998, 21.329], [4.696, 3.792, 23.27], [1.201, 10.409, 21.813], [0.256, 1.464, 16.109], [8.644, 2.587, 18.658], [9.89, 9.613, 15.182], [0.911, 2.996, 14.59], [4.529, 9.942, 19.301], [8.202, 5.162, 21.802], [1.2, 6.596, 23.33], [6.444, 4.657, 17.954], [4.7, 1.353, 23.329], [6.447, 3.751, 21.315], [6.448, 8.999, 21.329], [0.992, 2.557, 19.223], [4.758, 2.585, 19.21], [1.201, 1.352, 23.331], [1.203, 3.79, 23.27], [10.494, 7.439, 16.381], [2.95, 7.743, 22.908], [4.44, 5.021, 19.74], [8.206, 6.595, 23.333], [9.95, 1.018, 21.522], [6.452, 1.024, 21.519], [1.222, 10.274, 19.701], [8.007, 6.111, 16.227], [1.867, 9.68, 14.506], [6.063, 7.324, 18.587], [9.951, 6.274, 21.515], [9.948, 8.995, 21.328], [4.7, 6.597, 23.328], [6.773, 3.13, 19.244], [8.199, 10.409, 21.815], [6.45, 2.5, 22.9], [9.347, 6.264, 14.227], [2.945, 3.553, 19.181], [8.307, 10.029, 19.715], [0.876, 7.834, 18.872], [2.951, 2.5, 22.898], [2.238, 9.731, 17.321], [2.949, 6.276, 21.514], [3.56, 5.414, 13.465], [4.436, 8.266, 14.076], [4.78, 1.111, 17.752], [8.2, 1.35, 23.334], [9.952, 7.742, 22.908], [1.2, 9.037, 23.284], [6.452, 7.745, 22.91], [2.809, 2.64, 15.044], [8.195, 9.036, 23.286], [6.564, 1.09, 18.658], [4.953, 6.141, 15.925], [0.788, 3.915, 12.785], [8.045, 0.858, 16.042], [0.56, 10.415, 13.197], [6.455, 10.583, 15.202], [9.313, 3.493, 15.042], [1.307, 8.771, 15.962], [7.59, 2.612, 15.174], [9.627, 5.081, 15.721], [8.587, 0.198, 12.162], [9.769, 8.852, 19.344], [10.009, 10.202, 17.674], [2.96, 4.751, 17.568], [8.804, 7.428, 19.536], [7.122, 9.07, 14.658], [3.217, 7.182, 18.366], [2.377, 7.251, 15.874], [3.806, 6.689, 14.755], [8.168, 4.878, 19.754], [5.779, 9.979, 16.893], [3.465, 9.665, 13.539]]}, "run_times": ["melt and quench of 2 cells with the learned potential PET-MAD, 64 runs (165 atoms): 2,270 to 5,485 s each on 4 vCPUs (AMD EPYC, Intel Xeon).", "r²SCAN relaxation, 128 runs (165 atoms): 124 to 843 s each on 16 vCPUs (AMD EPYC, Intel Xeon).", "HSE06 single point, 4 runs (165 atoms): 485 to 1,230 s each on 16 vCPUs (AMD EPYC, Intel Xeon)."]}